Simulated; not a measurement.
{"formula": "RbSrNpCl6", "space_group": "P-31c", "property": "electric field gradients and quadrupole couplings", "method": {"name": "r²SCAN+U (U = 1 eV on Np)", "program": "dft", "known_error": "In our tests on 74 crystals, none a known magnet or with a U, 83 quadrupole couplings lay typically 10% from the measured ones, but small ones can be far off, and in four salts with nearly degenerate d orbitals Fe's Mössbauer splittings were mostly 1.6 to 3 times too large."}, "notes": ["The gradients are for atoms at rest. Vzz is the tensor's principal value of largest size. A coupling is the size of eQVzz/h, for the isotope's tabulated quadrupole moment Q (Stone, IAEA, INDC(NDS)-0833, 2021).", "Spin–orbit coupling is left out, which can move the gradients at and beside Np. In our tests it moved some heavy elements' by next to nothing, and Bi's in Bi₂Se₃ by over half.", "The gradients are those of the magnetic state, whose order, uneven filling of the orbitals or slight distortion can give a site a gradient or an asymmetry that the structure's symmetry forbids. Where it makes a site's atoms differ, the largest is given. An NQR line leaves out the hyperfine field of that order, which would split it.", "The remaining notes are on the crystal's structure and ground state.", "The ground state's moments on neptunium are the spins alone, without the orbital moments that spin–orbit coupling brings. The real moments on neptunium, and their order, may be quite different, or they may vanish.", "With spin–orbit coupling a gap in r²SCAN+U is usually too narrow, so it needn't be nearer the real one than the gap without.", "r²SCAN+U can choose the wrong magnetic order, or give one to a crystal that really has none."], "caution": "Some of these results are doubtful; see the notes after them.", "values": {"sites": {"Rb": {"Vzz_1e21_V_per_m2": 0.41, "asymmetry": 0.0, "isotope": "87Rb", "quadrupole_coupling_size_MHz": 1.31, "highest_NQR_line_MHz": 0.655}, "Sr": {"Vzz_1e21_V_per_m2": 2.46, "asymmetry": 0.0, "isotope": "87Sr", "quadrupole_coupling_size_MHz": 18.1, "highest_NQR_line_MHz": 3.02}, "Np": {"Vzz_1e21_V_per_m2": null}, "Cl": {"Vzz_1e21_V_per_m2": -2.65, "asymmetry": 0.91, "Vzz_axis": "at 88° to its shortest bond (to Np)", "isotope": "35Cl", "quadrupole_coupling_size_MHz": 5.23, "highest_NQR_line_MHz": 2.96}}}, "structure": {"cell": {"a": 7.527, "c": 13.407}, "sites": [["Rb", "2b", 0, 0, 0], ["Sr", "2c", "1/3", "2/3", 0.25], ["Np", "2d", "2/3", "1/3", 0.25], ["Cl", "12i", 0.0129, 0.373, 0.6373]], "relaxed_in": "r²SCAN+U (U = 1 eV on Np)", "starting_structure": "a calculated one from the Alexandria database"}, "ground_state": {"method": "r²SCAN+U", "program": "dft", "energy_above_hull_meV_per_atom": 60, "magnetic_order": "ferromagnetic", "kind_of_order_is_decided_in_this_method": false}, "notes_on_the_results": {"notes": ["In 10²¹ V/m², Vzz comes out as +12.9 (asymmetry 0.00) at Np. That isn't given as a value, since the f shell may be partly filled, and this calculation can't be relied on for which of its orbitals are filled.", "By Löwdin's projections, Cl's p orbital along the axis of Vzz holds 1.87 electrons, and the two across it 1.82 each on average. These counts move charge from anions to cations, so they compare only between sites with like neighbours, and to about 0.03 electron. In our tests an imbalance of under 0.2 electron followed the gradient poorly.", "Where the asymmetry is near 1, Vzz's sign and axis say little.", "The remaining notes are on the crystal's structure and ground state.", "The magnetic order is undecided, since the lowest states are too close to rank with confidence. The spins lie 7.5 Å or more apart and hardly couple, so they would be paramagnetic at all but the lowest temperatures.", "The electrons with a U may settle in several states, and this is the lowest that a search found in this cell."]}, "run_times": {"this_property": ["r²SCAN+U single point with electric field gradients (18 atoms, 75 k-points, spin-polarised): 46 s on 16 vCPUs (Intel Xeon).", "r²SCAN+U single point (18 atoms, 75 k-points, spin-polarised): 51 s on 16 vCPUs (Intel Xeon).", "Together these used 26 vCPU-minutes."]}}